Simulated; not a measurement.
{"formula": "BaCuUS4", "space_group": "P2_1/m", "property": "altermagnetism and spin splitting", "method": {"name": "r²SCAN", "program": "dft", "known_error": "Its classing of a given order agreed with a second analysis for all 137 antiferromagnets in our tests, so it is as sure as the calculated order and structure."}, "notes": ["These values belong to the calculated collinear order, which may well not be the real one, and another order would have others.", "In the calculated order, spins are opposed in half of the U–U pairs at 4.41 Å and in half at 4.69 Å. The real crystal's pattern can be another.", "The values leave out spin–orbit coupling.", "The remaining notes are on the crystal's structure and ground state.", "A partly filled 5f shell has several states in r²SCAN, and a calculation can end in one that is up to 0.1 eV per atom above the lowest, with another gap and another ranking of the magnetic orders.", "The moments on uranium are the spins alone, without the orbital moment, which opposes the spin and is usually as large or larger. The real moments on uranium, and their order, may be quite different, or they may vanish.", "r²SCAN puts the filled 5f levels of uranium too high and the empty ones too low, which can close a gap.", "The ground state's band edges weren't searched for again with spin–orbit coupling, so its gap with that may be too wide. The ground state's two gaps alone don't show whether spin–orbit coupling has inverted the bands.", "r²SCAN can give a metal moments that are too large, or that the real one lacks, and can choose the wrong order."], "caution": "The crystal's structure or ground state is in some doubt; see the notes after the results.", "structure": {"cell": {"a": 6.659, "b": 5.87, "c": 8.6, "beta": 107.84}, "sites": [["Ba", "2e", 0.2584, 0.25, 0.0613], ["Cu", "2e", 0.7648, 0.25, 0.6788], ["U", "2e", 0.2596, 0.25, 0.5604], ["S", "2e", 0.5675, 0.25, 0.4145], ["S", "2e", 0.5662, 0.25, 0.8511], ["S", "4f", 0.0181, 0.5147, 0.7154]], "relaxed_in": "r²SCAN", "starting_structure": "a calculated one from the Alexandria database"}, "values": {"is_altermagnet": false, "largest_spin_moment_within_a_sphere_μB": 1.91}, "ground_state": {"method": "r²SCAN", "program": "dft", "energy_above_hull_meV_per_atom": 34, "magnetic_order": "antiferromagnetic"}, "notes_on_the_results": {"notes": ["It isn't an altermagnet, since a translation takes one spin's atoms to the other's, which makes the two spins' bands the same at every k-point. None of the orders that were searched is one.", "The remaining notes are on the crystal's structure and ground state.", "Against the structure on which the magnetic orders were first compared, the lowest one's relaxation strains the crystal by up to 1.4%.", "The ground state's bands, in r²SCAN, touch or overlap only slightly, and that functional can close a real gap."]}}